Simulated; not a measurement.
{"formula": "C14H12N4O3S", "space_group": "P2_1", "property": "Bader charges", "method": {"name": "r²SCAN+rVV10, with Bader's analysis of the density", "program": "our DFT code", "known_error": "In our tests on over 100 crystals, our DFT code's and VASP's mean charges of an element differed by 0.01 e in the median, and by about 0.3 e at most, in perchlorates, where our DFT code's match a calculation with all the electrons."}, "notes": ["Sites are numbered by element in the order of the structure's list, and are given only where an element's atoms differ by 0.05 e or more.", "A Bader charge is not an oxidation state: in a salt it's usually smaller, and in an alloy it also counts how the atoms share the space.", "Our own script averages the atoms' charges, and gives any maximum of the density on a bond between two like atoms of a non-metal or metalloid to those atoms.", "The remaining notes are on the crystal's structure and ground state.", "In a crystal of molecules, the gap in r²SCAN+rVV10 was typically 35 to 45% narrower than by G₀W₀ in our tests."], "structure": {"cell": {"a": 7.581, "b": 10.836, "c": 7.93, "beta": 102.35}, "sites": [["C", "2a", 0.0407, 0, 0.0988], ["C", "2a", 0.0462, 0.1295, 0.1106], ["C", "2a", 0.0775, 0.5702, 0.4888], ["C", "2a", 0.0908, 0.1148, 0.6306], ["C", "2a", 0.1752, 0.9268, 0.1954], ["C", "2a", 0.1947, 0.8953, 0.7107], ["C", "2a", 0.1864, 0.1904, 0.2196], ["C", "2a", 0.2184, 0.0323, 0.7256], ["C", "2a", 0.2449, 0.2868, 0.7517], ["C", "2a", 0.3177, 0.9868, 0.3056], ["C", "2a", 0.3212, 0.117, 0.3166], ["C", "2a", 0.3641, 0.0898, 0.8354], ["C", "2a", 0.3796, 0.2162, 0.8517], ["C", "2a", 0.4422, 0.5352, 0.5137], ["H", "2a", 0.0618, 0.6816, 0.9696], ["H", "2a", 0.0735, 0.457, 0.9871], ["H", "2a", 0.059, 0.4872, 0.561], ["H", "2a", 0.0569, 0.8698, 0.6508], ["H", "2a", 0.2308, 0.8508, 0.8367], ["H", "2a", 0.1364, 0.6442, 0.5756], ["H", "2a", 0.1707, 0.8269, 0.1903], ["H", "2a", 0.1926, 0.2901, 0.2273], ["H", "2a", 0.2516, 0.3865, 0.7613], ["H", "2a", 0.2831, 0.8573, 0.6314], ["H", "2a", 0.494, 0.257, 0.9379], ["H", "2a", 0.4865, 0.7298, 0.512], ["O", "2a", 0.2507, 0.6383, 0.2415], ["O", "2a", 0.4116, 0.5612, 0.9208], ["O", "2a", 0.4475, 0.4202, 0.1189], ["N", "2a", 0.1042, 0.2378, 0.6432], ["N", "2a", 0.4683, 0.9378, 0.4159], ["N", "2a", 0.4771, 0.1455, 0.4343], ["N", "2a", 0.4884, 0.5183, 0.0597], ["S", "2a", 0.2398, 0.529, 0.3532]], "relaxed_in": "r²SCAN+rVV10", "starting_structure": "a measured one from the Crystallography Open Database"}, "values": {"mean_charges_e": {"C": 0.21, "H": 0.12, "O": -0.77, "N": -0.86, "S": 1.39}, "charges_of_unlike_sites_e": {"C1": -0.04, "C2": -0.03, "C3": -0.14, "C4": 0.59, "C5": -0.04, "C6": -0.01, "C7": 0.0, "C8": 0.04, "C9": 0.6, "C10": 0.42, "C11": 0.39, "C12": 0.21, "C13": 0.04, "C14": 0.95, "H1": 0.08, "H2": 0.05, "H3": 0.1, "H4": 0.04, "H5": 0.04, "H6": 0.1, "H7": 0.12, "H8": 0.08, "H9": 0.09, "H10": 0.06, "H11": 0.13, "H12": 0.51, "O1": -1.33, "O2": -0.47, "O3": -0.5, "N1": -1.27, "N2": -1.24, "N3": -1.32, "N4": 0.38}, "mean_basin_volumes_Å3": {"C": 9.5, "H": 5.8, "O": 15.8, "N": 13.2, "S": 14.8}}, "ground_state": {"method": "r²SCAN+rVV10", "program": "our DFT code", "energy_above_hull_meV_per_atom": 341, "magnetic_order": "none"}, "notes_on_the_results": {"notes": ["The remaining notes are on the crystal's structure and ground state.", "Its volume ends 7% smaller than in the measured structure from which it began. The calculation leaves out thermal and zero-point expansion."]}, "run_times": {"this_property": ["Our DFT code, r²SCAN+rVV10 single point with Bader charges (68 atoms, 60 k-points): 79 s on 16 vCPUs (Intel Xeon)."]}}